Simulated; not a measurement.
{"formula": "HfCoPdAl", "space_group": "F-43m", "property": "a calculation that gave no result", "of": {"calculation": "magnetocrystalline anisotropy", "settings": {"functional": "r2SCAN", "self-consistent": false}}, "method": {"name": "magnetocrystalline anisotropy, for the crystal as relaxed in r²SCAN", "program": "dft"}, "notes": ["The remaining notes are on the crystal's structure and ground state.", "r²SCAN puts the magnetic metals Cr, Fe and Co too low in energy beside many of their compounds, so one that has been made can seem unstable, most of all where that element is among its competing phases.", "r²SCAN can give a metal moments that are too large, or that the real one lacks, and can choose the wrong order."], "caution": "The crystal's structure or ground state is in some doubt; see the notes after the results.", "structure": {"cell": {"a": 6.246}, "sites": [["Hf", "4a", 0, 0, 0], ["Co", "4c", 0.25, 0.25, 0.25], ["Pd", "4d", 0.75, 0.75, 0.75], ["Al", "4b", 0.5, 0.5, 0.5]], "relaxed_in": "r²SCAN", "starting_structure": "a calculated one from the Open Quantum Materials Database"}, "ground_state": {"method": "r²SCAN", "program": "dft", "energy_above_hull_meV_per_atom": 33, "magnetic_order": "antiferromagnetic"}, "notes_on_the_results": {"notes": ["The anisotropy is not settled, since the spins' response to spin–orbit coupling comes out unstable. An unstable response may be the method's fault, or the calculated collinear order may be no minimum.", "The remaining notes are on the crystal's structure and ground state.", "In its magnetic order, a distortion strains the crystal by up to 1.7%, which is averaged out in the structure that is given."]}, "run_times": {"this_calculation": ["r²SCAN single point with force-theorem magnetic anisotropy, stopped by an error, 3 runs (16 atoms, 147 k-points, spin-polarised): 35 s to 1.9 min each on 16 vCPUs, summing to 3.2 min."]}}